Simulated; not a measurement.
{"formula": "ZrAl4C4", "space_group": "P-3m1", "property": "phonon spectrum", "method": {"name": "harmonic phonons by finite displacements in r²SCAN", "program": "The DFT code for the forces and phonopy 4.13 for the interpolation, with our own scripts for the force constants and sums", "known_error": "In our tests on crystals that r²SCAN makes metals without moments, the entropy at 298 K was typically 2% from the measured one and at worst 13% too low (13 crystals), the highest optical frequency at Γ, without any longitudinal shift, typically 4% and at worst 14% (14), and the zone's boundary wasn't tested."}, "notes": ["The force constants are from frozen waves at 8 distinct wavevectors, on a superlattice that is at least 13 Å across. The softest waves were calculated again with more k-points.", "The electrons are smeared by 0.15 eV, which weakens any anomaly that comes from the Fermi surface.", "The sums over the modes are given whether or not the crystal survives to each temperature, and leave out anharmonicity, thermal expansion and the electrons' part.", "The k-points can move a metal's low modes far: in our tests a denser mesh raised one by half in one metal, and made a large imaginary one real in another.", "An instability that the Fermi surface causes between the calculated wavevectors could be missed, as could a weak one to a uniform strain.", "The Debye temperature is that of a Debye spectrum with the same mean frequency, and can lie far from the usual one, which rests on the sound waves.", "The dispersion's lines are in the reciprocal axes of the conventional cell, and run from Γ up to the wave that doubles the primitive cell. A point with * is interpolated, which is least sure for the lowest branches, and can make a real mode imaginary."], "caution": "Some of these results are doubtful; see the notes after them.", "structure": {"cell": {"a": 3.34, "c": 21.992}, "sites": [["Zr", "2d", "1/3", "2/3", 0.0618], ["Al", "2c", 0, 0, 0.1662], ["Al", "2c", 0, 0, 0.3519], ["Al", "2d", "1/3", "2/3", 0.5452], ["Al", "2d", "1/3", "2/3", 0.7314], ["C", "1a", 0, 0, 0], ["C", "1b", 0, 0, 0.5], ["C", "2c", 0, 0, 0.2542], ["C", "2d", "1/3", "2/3", 0.6323], ["C", "2d", "1/3", "2/3", 0.8747]], "relaxed_in": "r²SCAN", "starting_structure": "a calculated one from the Materials Project"}, "values": {"has_imaginary_modes": false, "highest_frequency_cm-1": 869, "optical_frequencies_at_gamma_cm-1": [78, 78, 93, 93, 135, 135, 140, 157, 157, 159, 216, 216, 217, 217, 266, 266, 266, 276, 279, 279, 288, 288, 349, 365, 395, 413, 421, 421, 425, 425, 490, 503, 503, 526, 529, 529, 557, 571, 640, 718, 718, 718, 718, 729, 735, 735, 735, 735, 780, 823, 869], "frequencies_at_zone_boundary_cm-1": {"A": [37, 37, 51, 51, 67, 86, 113, 113, 125, 125, 159, 159, 208, 214, 214, 220, 220, 226, 266, 266, 279, 279, 288, 288, 295, 345, 370, 401, 404, 423, 423, 425, 425, 484, 505, 505, 529, 529, 536, 556, 568, 639, 717, 717, 718, 718, 726, 735, 735, 735, 735, 782, 823, 869], "M": [160, 166, 167, 175, 186, 203, 222, 238, 238, 241, 263, 264, 275, 279, 284, 287, 291, 334, 340, 363, 364, 364, 364, 379, 383, 448, 453, 455, 457, 469, 496, 497, 509, 519, 520, 526, 565, 565, 576, 615, 635, 664, 714, 716, 726, 726, 734, 740, 741, 741, 775, 777, 786, 786], "L": [160, 165, 166, 175, 186, 203, 223, 238, 238, 242, 259, 266, 275, 280, 284, 288, 291, 332, 346, 354, 364, 364, 370, 376, 387, 447, 453, 457, 459, 464, 498, 499, 504, 520, 521, 526, 565, 566, 576, 614, 635, 663, 714, 716, 726, 726, 734, 740, 741, 741, 775, 777, 786, 786]}, "dispersion_cm-1": {"(ζ, 0, 0)": {"ζ = 0": [0, 0, 0, 78, 78, 93, 93, 135, 135, 140, 157, 157, 159, 216, 216, 217, 217, 266, 266, 266, 276, 279, 279, 289, 289, 349, 365, 395, 413, 421, 421, 425, 425, 490, 503, 503, 526, 529, 529, 557, 571, 640, 717, 717, 718, 718, 729, 735, 735, 735, 735, 780, 823, 869], "ζ = 1/4": [128, 130, 144, 158, 166, 171, 175, 195, 206, 206, 221, 228, 250, 254, 256, 280, 280, 296, 302, 315, 331, 331, 338, 349, 369, 382, 391, 408, 429, 436, 448, 460, 472, 507, 514, 526, 535, 563, 583, 587, 608, 632, 691, 705, 725, 726, 738, 738, 771, 781, 782, 807, 829, 831], "ζ = 1/2": [160, 166, 167, 175, 186, 203, 222, 238, 238, 241, 263, 264, 275, 279, 284, 287, 291, 334, 340, 363, 364, 364, 364, 379, 383, 448, 453, 455, 457, 469, 496, 497, 509, 519, 520, 526, 565, 565, 576, 615, 635, 664, 714, 716, 726, 726, 734, 740, 741, 741, 775, 777, 786, 786]}, "(ζ, ζ, 0)": {"ζ = 0": [0, 0, 0, 78, 78, 93, 93, 135, 135, 140, 157, 157, 159, 216, 216, 217, 217, 266, 266, 266, 276, 279, 279, 289, 289, 349, 365, 395, 413, 421, 421, 425, 425, 490, 503, 503, 526, 529, 529, 557, 571, 640, 717, 717, 718, 718, 729, 735, 735, 735, 735, 780, 823, 869], "ζ = 1/3*": [174, 174, 204, 218, 223, 223, 232, 232, 261, 261, 268, 275, 305, 305, 306, 341, 341, 349, 351, 354, 354, 374, 374, 409, 449, 449, 453, 480, 480, 502, 518, 518, 519, 519, 546, 546, 572, 573, 579, 579, 639, 639, 692, 695, 702, 702, 753, 753, 765, 765, 771, 771, 790, 790], "ζ = 1/2": [160, 166, 167, 175, 186, 203, 222, 238, 238, 241, 263, 264, 275, 279, 284, 287, 291, 334, 340, 363, 364, 364, 364, 379, 383, 448, 453, 455, 457, 469, 496, 497, 509, 519, 520, 526, 565, 565, 576, 615, 635, 664, 714, 716, 726, 726, 734, 740, 741, 741, 775, 777, 786, 786]}, "(0, 0, ζ)": {"ζ = 0": [0, 0, 0, 78, 78, 93, 93, 135, 135, 140, 157, 157, 159, 216, 216, 217, 217, 266, 266, 266, 276, 279, 279, 289, 289, 349, 365, 395, 413, 421, 421, 425, 425, 490, 503, 503, 526, 529, 529, 557, 571, 640, 717, 717, 718, 718, 729, 735, 735, 735, 735, 780, 823, 869], "ζ = 1/4*": [21, 21, 38, 65, 65, 104, 104, 114, 131, 131, 158, 158, 184, 214, 214, 219, 219, 247, 266, 266, 279, 279, 288, 288, 289, 347, 367, 397, 410, 422, 422, 425, 425, 487, 504, 504, 529, 529, 531, 557, 570, 639, 717, 717, 718, 718, 727, 735, 735, 735, 735, 781, 823, 869], "ζ = 1/2": [37, 37, 51, 51, 67, 86, 113, 113, 125, 125, 159, 159, 208, 214, 214, 220, 220, 226, 266, 266, 279, 279, 288, 288, 295, 345, 370, 401, 404, 423, 423, 425, 425, 484, 505, 505, 529, 529, 536, 556, 568, 639, 717, 717, 718, 718, 726, 735, 735, 735, 735, 782, 823, 869]}}, "density_of_states": {"bin_width_cm-1": 50, "percent_of_modes": [0, 1, 3, 8, 10, 10, 8, 8, 4, 9, 8, 5, 4, 3, 9, 8, 3, 0]}, "mean_frequency_cm-1": 450, "mean_frequency_by_element_cm-1": {"Zr": 203, "Al": 364, "C": 597}, "debye_temperature_of_the_mean_frequency_K": 863, "widest_gap_cm-1": 22, "branch_groups": [{"branches": 42, "range_cm-1": [0, 664], "kinetic_energy_percent": {"Al": 52, "C": 34, "Zr": 14}}, {"branches": 12, "range_cm-1": [686, 869], "kinetic_energy_percent": {"C": 83, "Al": 17}}], "zero_point_energy_meV_per_atom": 83.6, "vibrational_free_energy_meV_per_atom": {"50 K": 84, "100 K": 83, "200 K": 78, "298 K": 67, "600 K": 2, "1000 K": -139}, "vibrational_entropy_J_per_K_mol_atoms": {"50 K": 0.3, "100 K": 2.0, "200 K": 7.7, "298 K": 13.5, "600 K": 27.5, "1000 K": 39.4}, "isochoric_heat_capacity_J_per_K_mol_atoms": {"50 K": 0.9, "100 K": 4.7, "200 K": 12.2, "298 K": 16.9, "600 K": 22.3, "1000 K": 23.9}, "isochoric_specific_heat_at_298_K_J_per_g_K": 0.616, "mean_on_site_force_constant_N_per_m": {"Zr": 246, "Al": 250, "C": 271}, "rms_displacement_along_one_axis_at_298_K_Å": {"Zr": 0.053, "Al": 0.063, "C": 0.062}, "rms_displacement_along_one_axis_at_0_K_Å": {"Zr": 0.032, "Al": 0.045, "C": 0.052}, "rms_displacement_by_axis_at_298_K_Å": {"Zr": {"c": 0.055, "perpendicular to c": 0.053}, "Al": {"c": 0.061, "perpendicular to c": 0.064}, "C": {"c": 0.062, "perpendicular to c": 0.061}}}, "ground_state": {"method": "r²SCAN", "program": "dft", "energy_above_hull_meV_per_atom": 18, "magnetic_order": "none"}, "notes_on_the_results": {"notes": ["The zone's boundary is listed only where a wave doubles the cell. The softest mode there has 61% of its kinetic energy on Zr, 24% on Al and 15% on C, and moves the atoms mostly perpendicular to c.", "It's calculated as a metal, without LO–TO splitting, so if the real crystal has a gap, the top of each band of modes may be too low."]}, "run_times": {"this_property": ["r²SCAN single point, 142 runs: from 23 s (18 atoms, 1,024 k-points) to 8.2 min (72 atoms, 256 k-points) on 16 vCPUs, summing to 8.6 h.", "phonopy, phonon spectrum and thermal properties from given force constants (18 atoms): 6 s on 4 vCPUs (Intel Xeon).", "phonopy, phonon density of states from given force constants (18 atoms): 3 s on 4 vCPUs (Intel Xeon).", "phonopy, phonon dispersion from given force constants (18 atoms): 2 s on 4 vCPUs (Intel Xeon).", "Together these used 137 vCPU-hours."]}}